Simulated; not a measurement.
{"formula": "La3Ir7Zn2", "space_group": "R-3m", "property": "optical response and colour of a metal", "method": {"name": "r²SCAN", "program": "dft", "known_error": "In our tests on 21 metals, its reflectance near 633 nm missed the measured one by 4 percentage points in the median, but by 19 to 28 in copper, TiN and AuAl₂, and in an earlier test by 38 in VN."}, "notes": ["The spectrum is that of independent particles, without local fields or spin–orbit coupling. The free electrons' damping isn't calculated, but taken as 0.1 eV. The transitions between bands are smeared by 0.1 eV, and their lifetimes, which would smooth peaks and dips, are left out.", "A reflectance is a flat surface's at normal incidence, and the colour is that of its mirror reflection in daylight. They and ε are means over polarisations. The film is free-standing and has that mean ε, and the sunlight is AM1.5G. The sphere is far smaller than the wavelength, and a value for a range is a mean over photon energy.", "r²SCAN misplaces the f levels of La, so the transitions from or to them are unreliable.", "The lowest plasmon is taken as the first energy at which ε₁ rises through zero with an ε₂ under 2, or under 5 if that zero is sharp. The strongest peak of energy loss can lie far higher. Over 8 eV ε₁ often grazes zero, so the plasmon can be many eV wide, and another zero could have counted. Its energy hasn't been tested against measurement."], "structure": {"cell": {"a": 5.48, "c": 25.194}, "sites": [["La", "3a", 0, 0, 0], ["La", "6c", 0, 0, 0.1399], ["Ir", "3b", 0, 0, 0.5], ["Ir", "18h", 0.1643, 0.8357, 0.2517], ["Zn", "6c", 0, 0, 0.3349]], "relaxed_in": "r²SCAN", "starting_structure": "a calculated one from the Alexandria database"}, "values": {"unscreened_plasma_energy_of_free_electrons_eV": 2.04, "least_unscreened_plasma_energy_over_polarisations_eV": 1.94, "polarisation_of_plasmon_and_onset": "none, as they are those of the mean ε", "lowest_plasmon_eV": 12.93, "interband_onset_eV": null, "reflectance_percent": {"450 nm": 57, "550 nm": 61, "633 nm": 65, "650 nm": 66}, "permittivity_at_633_nm": {"ε1": -9.5, "ε2": 28}, "interband_ε2": {"0.5 eV": 93, "0.75 eV": 70, "1 eV": 53, "1.25 eV": 48, "1.5 eV": 44, "2 eV": 26, "3 eV": 14, "5 eV": 8.5}, "plasmonic_quality_−ε1/ε2_at_633_nm": 0.34, "colour_CIELAB": {"L*": 83, "a*": 0, "b*": 4, "C*": 4}, "sunlight_absorbed_by_an_opaque_piece_percent": 37, "daylight_through_a_10_nm_film_percent": 18, "width_of_hyperbolic_range_eV": 0.0, "absorption_of_a_small_sphere_in_water_um2_per_um3": {"400 to 700 nm": 14, "700 to 1350 nm": 3.2}, "mean_interband_ε2_from_800_to_2500_nm": 59}, "ground_state": {"method": "r²SCAN", "program": "dft", "energy_above_hull_meV_per_atom": 0, "magnetic_order": "none"}, "notes_on_the_results": {"notes": ["The free electrons' plasma energy is 2.04 eV (2.1 across c and 1.9 along c). The mean ε₁ first rises through zero at 0.13 eV, but with an ε₂ of 235 that is too damped to count as a plasmon. The lowest zero that is sharp, or has little loss, is the plasmon at 12.93 eV.", "The mean ε₂ of the transitions between bands is already over 1 at 0.3 eV, the lowest energy that is looked at, so no onset is given. A clear window, in which it stays under 1 just above the plasmon, is looked for only where the plasmon lies under 5 eV.", "At 633 nm, by axis, ε is −3.9 + 26i across c and −21 + 32i along c. Depending on the polarisation, it reflects 60% across c and 74% along c, a contrast of 13 points by the unrounded values.", "The absorption of a small sphere of it in water has no strong, clear peak between 0.5 and 5 eV, but rises to 62 μm² per μm³ by 5 eV. The sphere's plasmon needs ε₁ near −3.5 and a small ε₂.", "From 0.65 eV to 0.93 eV, ε₁ is negative for one polarisation and positive for another, and that is the widest of several such stretches. But to count as hyperbolic it has to be larger in size than ε₂ in both, and no such range is 0.05 eV wide. Within that stretch it comes nearest at 0.80 eV, where ε is −5.9 + 62i across c and 37 + 68i along c."]}, "run_times": {"this_property": ["r²SCAN single point with independent-particle optics (12 atoms, 256 k-points, 224 bands, k·p interpolation between the k-points): 3.4 min on 4 vCPUs (AMD EPYC)."]}}